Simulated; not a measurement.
{"formula": "La2Pd4GaSi3", "space_group": "P-4m2", "property": "surface energy and work function", "of": {"face": "(0 0 1)", "terminations": ["La, with Si at 1.28 Å beneath it as cut", "Pd, with GaSi at 1.31 Å beneath it as cut"]}, "method": {"name": "r²SCAN on a slab", "program": "dft", "known_error": "In our r²SCAN tests, work functions were 0.2 eV too low on average and up to 0.7 (37 faces of 16 crystals), and five elements' mean surface energies within 21% of measurement; compounds' are untested."}, "notes": ["The surface stress is rough: in our test on one face of a metal, it went from 0.8 to 1.9 N/m with the mesh and the thickness.", "The cut breaks 21.6 La–Pd (3.27 Å), 10.8 La–Ga (3.29 Å), 10.8 La–Si (3.29 Å) and 5.4 Pd–Si (2.46 Å) bonds per nm², for the two new faces together.", "The slab's two sides differ, so its energy and stress are their means, and any pair of numbers is in the order of the terminations.", "The slab is bare and stoichiometric. A learned potential (PET-OMat) chose its cut and starting positions, from which r²SCAN relaxed it, with its middle held. A reconstruction may have been missed, and no other thickness was tried."], "structure": {"cell": {"a": 4.308, "c": 10.036}, "sites": [["La", "2g", 0, 0.5, 0.2523], ["Pd", "1a", 0, 0, 0], ["Pd", "1b", 0.5, 0.5, 0], ["Pd", "2g", 0, 0.5, 0.6303], ["Ga", "1c", 0.5, 0.5, 0.5], ["Si", "1d", 0, 0, 0.5], ["Si", "2g", 0, 0.5, 0.875]], "relaxed_in": "r²SCAN", "starting_structure": "a calculated one from the Alexandria database", "slab": {"atoms": 20, "thickness_A": 20.1, "surface_cell": {"a": 4.31, "b": 4.31, "gamma": 90.0}}}, "values": {"mean_surface_energy_J_per_m2": 1.55, "work_function_eV": [2.2, 4.33], "mean_tensile_surface_stress_averaged_over_directions_N_per_m": 0.7, "outer_atoms_move_out_from_slab_middle_A": [{"La": -0.26}, {"Pd": -0.18}]}, "ground_state": {"method": "r²SCAN", "program": "dft", "energy_above_hull_meV_per_atom": 9, "magnetic_order": "none"}, "notes_on_the_results": {"notes": ["Another cut of this face gives 1.53 J/m², as the mean of its two sides."]}, "run_times": {"this_property": ["The learned potential PET-OMat, first guess at the structure, which DFT may not use (10 atoms): 8 s on 4 vCPUs (AMD EPYC).", "The learned potential PET-OMat, screening and relaxations of candidate slabs, 3 runs (at most 112 atoms): from 28 s (1 face) to 2.9 min (13 faces) on 16 vCPUs, summing to 4.3 min.", "r²SCAN relaxation in a fixed cell, 4 runs (cell with vacuum): from 35 s (20 atoms, 81 k-points, 5 steps) to 2.1 min (40 atoms, 24 k-points, 6 steps) on 16 vCPUs, summing to 4.5 min.", "r²SCAN single point, 8 runs: from 14 s (10 atoms, 1,183 k-points) to 76 s (40 atoms, 81 k-points, cell with vacuum) on 16 vCPUs, summing to 6.5 min.", "Together these used 4.1 vCPU-hours.", "These runs were for 4 cuts of its faces together."]}}